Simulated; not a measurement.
{"formula": "MnIn2SnO6", "space_group": "R3", "property": "effective masses", "method": {"name": "r²SCAN+U without spin–orbit coupling or phonons, as the bare bands' conductivity masses, averaged over each edge's carriers at 300 K", "program": "The DFT code and BoltzTraP2 26.3.1"}, "notes": ["A carrier's mass is the harmonic mean over directions.", "The distance to the next band is the least at one k-point, among the states within 0.1 eV of the edge.", "The masses are averaged over magnetic domains.", "The moments are held in their order, which a real crystal may have lost at 300 K. Another order, even of nearly the same energy, can halve or double a heavy mass.", "These masses can depend strongly on the U, and with the same U two codes differed by a quarter in one of our tests. Real carriers in such a crystal may hop as small polarons, which are left out.", "The remaining notes are on the crystal's structure and ground state.", "In our tests on oxides of divalent Mn or Ni, the gap in r²SCAN with a U was mostly too narrow, by up to 1.8 eV.", "r²SCAN+U can choose the wrong magnetic order, or give one to a crystal that really has none."], "caution": "Some of these results are doubtful; see the notes after them.", "values": {"electron_mass_mₑ": 0.24, "electron_masses_by_direction_mₑ": {"in the ab plane": 0.24, "along c": 0.25}, "electron_density_of_states_mass_mₑ": 0.24, "effective_density_of_conduction_states_at_300_K_per_cm3": 2.9e+18, "distance_to_the_next_conduction_band_of_its_spin_eV": 3.27, "hole_mass_mₑ": 5.4, "hole_masses_by_direction_mₑ": {"in the ab plane": 5.6, "along c": 4.9}, "hole_density_of_states_mass_mₑ": 6.4, "effective_density_of_valence_states_at_300_K_per_cm3": 4e+20, "distance_to_the_next_valence_band_of_its_spin_eV": 0.05}, "structure": {"cell": {"a": 5.446, "c": 14.479}, "sites": [["Mn", "3a", 0, 0, 0], ["In", "3a", 0, 0, 0.2171], ["In", "3a", 0, 0, 0.7208], ["Sn", "3a", 0, 0, 0.5107], ["O", "9b", 0.0007, 0.7104, 0.6086], ["O", "9b", 0.0175, 0.3163, 0.1126]], "relaxed_in": "r²SCAN+U (U = 1.7 eV on Mn)", "starting_structure": "a calculated one from the Alexandria database"}, "ground_state": {"method": "r²SCAN+U", "program": "dft", "energy_above_hull_meV_per_atom": 17, "magnetic_order": "antiferromagnetic"}, "notes_on_the_results": {"notes": ["The gap of these bands, 0.79 eV, is well under HSE06's, 1.66, so a light band's mass is probably too light.", "The magnetic cell is twice as large as the crystal's primitive cell. That folds the bands, so the next band can be the same one, brought from another wavevector."], "on_the_method": {"known_error": "We have no test on magnets or on bands as narrow as its holes', whose masses depend strongly on the functional and the U, and whose real carriers often hop as small polarons."}}, "run_times": {"this_property": ["r²SCAN+U single point with band energies, 5 runs (20 atoms, 200 k-points, spin-polarised): from 66 s (bands at 106 k-points) to 2.2 min (bands at 320 k-points) on 16 vCPUs (AMD EPYC), summing to 8.2 min.", "BoltzTraP2, band interpolation and Boltzmann transport (20 atoms, 6 bands, 531 irreducible k-points): 7 s on 4 vCPUs (Intel Xeon).", "Together these used 2.2 vCPU-hours."]}}